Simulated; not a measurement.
{"formula": "Ba7Ta3O15", "space_group": "P1", "property": "electronic permittivity and Born charges", "method": {"name": "HSE06 perturbation theory, with the ions held, on the structure from r²SCAN, in its magnetic order", "program": "dft", "known_error": "In our tests of HSE06 on 15 magnetic insulators, beside four in which it gave no value or didn't finish, the electronic permittivity was typically 6% from the measured one, and no crystal's mean error was much over 10%, except in two compounds of Eu, whose values were 20 and 51% too high."}, "notes": ["The indices and the reflectance, at normal incidence, hold well below the gap and above the vibrations, and the polarisability is by Clausius and Mossotti's relation. A single permittivity is a mean over directions, and the single index and the reflectance follow from the mean electronic permittivity. The principal indices are listed lowest first, and the birefringence is their spread.", "Tensors have x along a and y in the plane of a and b, and a Born tensor is that of the atom at its site's listed position, with a row for each direction of the field. An element's sites are numbered in the structure's order.", "The structure's stability wasn't tested in HSE06.", "The values leave out spin–orbit coupling.", "The remaining notes are on the crystal's structure and ground state.", "Where the moments lie on non-metals, the gap in r²SCAN can be far narrower than a hybrid functional's.", "r²SCAN can choose the wrong magnetic order, or give one to a crystal that really has none."], "caution": "Some of these results are doubtful; see the notes after them.", "values": {"electronic_permittivity": 3.9, "refractive_index": 1.97, "principal_refractive_indices": [1.942, 1.979, 2.001], "birefringence": 0.059, "reflectance_below_the_gap": 0.107, "electronic_polarisability_Å3_per_formula_unit": 48.7, "electronic_permittivity_tensor": [[3.91, 0, -0.01], [0, 3.9, 0.11], [-0.01, 0.11, 3.87]], "born_charges_e": [{"site": "Ba1", "mean": 3.09, "tensor": [[3.09, -0.15, -0.11], [0.52, 3.0, -0.07], [0.37, -0.01, 3.19]]}, {"site": "Ba2", "mean": 2.66, "tensor": [[2.76, -0.14, 0.08], [-0.11, 2.51, -0.01], [-0.38, -0.04, 2.69]]}, {"site": "Ba3", "mean": 2.7, "tensor": [[2.91, -0.04, -0.06], [-0.24, 2.6, 0.03], [-0.12, -0.08, 2.6]]}, {"site": "Ba4", "mean": 2.69, "tensor": [[2.81, 0.35, -0.11], [0.13, 2.5, -0.02], [-0.03, -0.28, 2.75]]}, {"site": "Ba5", "mean": 3.06, "tensor": [[3.18, 0, -0.12], [0.01, 3.05, -0.19], [-0.05, 0.02, 2.95]]}, {"site": "Ba6", "mean": 2.56, "tensor": [[2.6, 0.14, 0.05], [0.28, 2.47, -0.06], [0.04, -0.07, 2.62]]}, {"site": "Ba7", "mean": 2.68, "tensor": [[2.9, -0.11, -0.06], [-0.11, 2.75, -0.02], [0.22, 0.08, 2.39]]}, {"site": "Ba8", "mean": 2.7, "tensor": [[2.79, -0.07, 0.29], [0.03, 2.67, 0.1], [0.21, 0.02, 2.63]]}, {"site": "Ba9", "mean": 2.79, "tensor": [[2.77, 0.13, 0.11], [0.03, 2.72, 0.47], [-0.08, 0.14, 2.89]]}, {"site": "Ba10", "mean": 3.09, "tensor": [[3.22, -0.3, -0.12], [0.02, 3.13, -0.06], [0.02, 0.13, 2.91]]}, {"site": "Ba11", "mean": 2.84, "tensor": [[2.97, 0.15, -0.04], [-0.02, 2.85, 0.11], [-0.13, 0.26, 2.68]]}, {"site": "Ba12", "mean": 2.79, "tensor": [[3.0, -0.03, -0.07], [-0.23, 2.58, 0.25], [0.01, 0.08, 2.78]]}, {"site": "Ba13", "mean": 3.26, "tensor": [[3.32, 0.18, 0.2], [-0.15, 3.3, -0.11], [-0.05, 0.11, 3.18]]}, {"site": "Ba14", "mean": 2.59, "tensor": [[2.66, -0.04, -0.31], [-0.14, 2.59, -0.23], [-0.18, -0.16, 2.52]]}, {"site": "Ta1", "mean": 5.67, "tensor": [[5.77, 0.04, 0.04], [-0.14, 5.38, -0.06], [-0.07, 0, 5.87]]}, {"site": "Ta2", "mean": 4.46, "tensor": [[3.65, 1.17, 0.63], [1.01, 4.69, -1.04], [0.71, -1.17, 5.03]]}, {"site": "Ta3", "mean": 5.81, "tensor": [[5.16, 0.03, 0.05], [0.04, 6.1, 0.1], [-0.01, 0.01, 6.18]]}, {"site": "Ta4", "mean": 4.35, "tensor": [[4.16, -0.81, -0.68], [-0.87, 3.92, -1.37], [-0.87, -1.38, 4.98]]}, {"site": "Ta5", "mean": 5.73, "tensor": [[5.77, 0.25, -0.09], [0.13, 5.48, -0.02], [0.14, 0.01, 5.94]]}, {"site": "Ta6", "mean": 5.23, "tensor": [[4.65, -0.1, 0], [-0.04, 5.47, 0.26], [-0.1, -0.06, 5.56]]}, {"site": "O1", "mean": -2.46, "tensor": [[-2.14, -0.02, -0.14], [-0.07, -2.05, -0.54], [-0.24, -0.39, -3.2]]}, {"site": "O2", "mean": -2.56, "tensor": [[-1.99, 0, 0.06], [-0.09, -2.69, 0.8], [0.02, 0.78, -3.01]]}, {"site": "O3", "mean": -1.76, "tensor": [[-2.19, -0.26, -0.24], [-0.56, -1.48, 0.15], [-0.36, 0.11, -1.6]]}, {"site": "O4", "mean": -2.28, "tensor": [[-4.25, -0.01, -0.06], [0, -1.29, -0.07], [0.01, -0.04, -1.29]]}, {"site": "O5", "mean": -2.6, "tensor": [[-1.89, -0.05, 0.06], [0.01, -2.41, 0.79], [0.12, 0.72, -3.49]]}, {"site": "O6", "mean": -2.26, "tensor": [[-1.28, 0.31, 0.11], [0.18, -3.28, -0.71], [-0.02, -0.7, -2.22]]}, {"site": "O7", "mean": -2.57, "tensor": [[-1.69, 0.13, 0], [0.2, -3.66, -0.99], [0.1, -0.92, -2.37]]}, {"site": "O8", "mean": -2.3, "tensor": [[-3.54, -0.48, -0.23], [-0.71, -1.58, 0.22], [-0.45, 0.25, -1.78]]}, {"site": "O9", "mean": -2.33, "tensor": [[-1.49, -0.1, -0.13], [-0.05, -2.15, 1.23], [-0.13, 1.22, -3.33]]}, {"site": "O10", "mean": -2.58, "tensor": [[-3.87, 0.3, 0.14], [0.12, -1.98, -0.09], [0.07, -0.06, -1.89]]}, {"site": "O11", "mean": -2.3, "tensor": [[-1.44, 0.21, 0.33], [0.39, -2.77, -0.73], [0.42, -0.81, -2.68]]}, {"site": "O12", "mean": -2.51, "tensor": [[-1.47, -0.1, -0.08], [-0.11, -2.28, 1.09], [0.01, 1.05, -3.78]]}, {"site": "O13", "mean": -2.49, "tensor": [[-1.56, 0.06, -0.07], [0.12, -2.26, 1.03], [-0.15, 1.08, -3.65]]}, {"site": "O14", "mean": -1.53, "tensor": [[-1.19, -0.77, -0.45], [-0.28, -1.71, -0.23], [-0.26, -0.06, -1.71]]}, {"site": "O15", "mean": -2.61, "tensor": [[-3.95, -0.01, 0.12], [-0.12, -1.93, -0.09], [-0.05, -0.15, -1.96]]}, {"site": "O16", "mean": -2.33, "tensor": [[-1.55, 0.03, 0.13], [0.01, -2.17, 1.26], [0.22, 1.22, -3.27]]}, {"site": "O17", "mean": -2.56, "tensor": [[-1.7, -0.15, -0.04], [-0.25, -3.64, -0.93], [-0.12, -0.93, -2.34]]}, {"site": "O18", "mean": -2.39, "tensor": [[-3.92, -0.33, 0.12], [-0.05, -1.52, 0.2], [0.2, 0.16, -1.75]]}, {"site": "O19", "mean": -2.19, "tensor": [[-3.56, 0.02, 0.08], [0.01, -1.46, -0.08], [0.1, -0.01, -1.55]]}, {"site": "O20", "mean": -1.48, "tensor": [[-1.32, 0.89, 0.57], [0.58, -1.55, 0.07], [0.36, 0.09, -1.57]]}, {"site": "O21", "mean": -2.6, "tensor": [[-1.89, 0.02, 0.21], [0, -2.37, 0.76], [0.03, 0.75, -3.55]]}, {"site": "O22", "mean": -1.82, "tensor": [[-2.65, 0.13, -0.13], [0.45, -1.34, 0.14], [0.2, 0.17, -1.48]]}, {"site": "O23", "mean": -2.62, "tensor": [[-2.02, -0.09, 0.18], [0.09, -2.74, 0.74], [0.04, 0.73, -3.11]]}, {"site": "O24", "mean": -2.51, "tensor": [[-2.11, 0.22, 0.23], [0.16, -2.19, -0.56], [0.36, -0.35, -3.24]]}, {"site": "O25", "mean": -2.45, "tensor": [[-2.08, 0.4, -0.14], [0.32, -3.14, 0.33], [-0.17, 0.46, -2.14]]}, {"site": "O26", "mean": -2.48, "tensor": [[-1.63, 0.1, 0.19], [0.13, -3.56, -1.11], [0.19, -1.19, -2.26]]}, {"site": "O27", "mean": -2.61, "tensor": [[-3.92, -0.37, -0.25], [-0.26, -1.99, -0.01], [-0.25, -0.01, -1.94]]}, {"site": "O28", "mean": -2.62, "tensor": [[-4.04, -0.1, -0.26], [0.06, -1.89, -0.02], [-0.1, -0.04, -1.94]]}, {"site": "O29", "mean": -2.47, "tensor": [[-1.72, -0.28, -0.05], [-0.02, -3.51, -1.14], [0.05, -1.18, -2.19]]}, {"site": "O30", "mean": -2.45, "tensor": [[-2.1, -0.37, 0.04], [-0.39, -3.18, 0.4], [0.15, 0.43, -2.06]]}]}, "structure": {"cell": {"a": 9.007, "b": 10.622, "c": 10.641, "alpha": 79.57, "beta": 64.62, "gamma": 64.59}, "sites": [["Ba", "1a", 0, 0, 0], ["Ba", "1a", -0.0202, 0.9268, 0.6556], ["Ba", "1a", 0.0643, 0.1371, 0.2728], ["Ba", "1a", 0.1602, 0.332, 0.84], ["Ba", "1a", 0.1733, 0.4689, 0.1727], ["Ba", "1a", 0.2986, 0.5133, 0.4324], ["Ba", "1a", 0.3932, 0.7207, 0.0558], ["Ba", "1a", 0.4093, 0.9215, 0.6488], ["Ba", "1a", 0.5027, 0.1258, 0.2655], ["Ba", "1a", 0.6323, 0.1729, 0.5311], ["Ba", "1a", 0.6625, 0.3238, 0.856], ["Ba", "1a", 0.7265, 0.5164, 0.4435], ["Ba", "1a", 0.8129, 0.6518, 0.7078], ["Ba", "1a", 0.8212, 0.7292, 0.0651], ["Ta", "1a", 0.0886, 0.2238, 0.5696], ["Ta", "1a", 0.312, 0.6158, 0.7481], ["Ta", "1a", 0.4059, 0.8236, 0.3522], ["Ta", "1a", 0.4842, 0.0419, 0.958], ["Ta", "1a", 0.7188, 0.4259, 0.1355], ["Ta", "1a", 0.9345, 0.8238, 0.3555], ["O", "1a", 0.0444, 0.757, 0.1625], ["O", "1a", 0.0629, 0.0976, 0.7326], ["O", "1a", 0.1309, 0.5811, 0.708], ["O", "1a", 0.14, 0.826, 0.3619], ["O", "1a", 0.1539, 0.2983, 0.3801], ["O", "1a", 0.1444, 0.792, 0.8286], ["O", "1a", 0.2495, 0.0081, 0.4444], ["O", "1a", 0.3347, -0.025, 0.9274], ["O", "1a", 0.2962, 0.5026, 0.9052], ["O", "1a", 0.3294, 0.1886, 0.557], ["O", "1a", 0.3234, 0.1962, 0.0821], ["O", "1a", 0.3462, 0.7317, 0.5378], ["O", "1a", 0.4271, 0.9153, 0.166], ["O", "1a", 0.4283, 0.444, 0.6239], ["O", "1a", 0.4964, 0.4307, 0.1338], ["O", "1a", 0.5231, 0.1556, 0.8021], ["O", "1a", 0.5175, 0.6407, 0.2605], ["O", "1a", 0.5368, 0.6213, 0.7149], ["O", "1a", 0.6174, 0.8238, 0.3449], ["O", "1a", 0.7063, 0.8659, 0.8731], ["O", "1a", 0.6578, 0.3495, 0.3242], ["O", "1a", 0.6949, 0.0293, 0.9948], ["O", "1a", 0.7335, 0.5574, 0.9745], ["O", "1a", 0.7642, 0.8891, 0.547], ["O", "1a", 0.8335, 0.0135, 0.2883], ["O", "1a", 0.8809, 0.2655, 0.0267], ["O", "1a", 0.8954, 0.4684, 0.1641], ["O", "1a", 0.8858, 0.209, 0.5529], ["O", "1a", 0.9556, 0.3857, 0.6783], ["O", "1a", 0.9594, 0.6332, 0.4192]], "relaxed_in": "r²SCAN", "starting_structure": "a guess, made by putting other elements into another crystal's structure, and relaxing or resizing it with learned potentials"}, "ground_state": {"method": "r²SCAN", "program": "dft", "energy_above_hull_meV_per_atom": 21, "magnetic_order": "ferromagnetic", "kind_of_order_is_decided_in_this_method": false}, "notes_on_the_results": {"notes": ["Where the gap without exact exchange is narrow or closed, as it is here, HSE06's electronic permittivity can be far off.", "The remaining notes are on the crystal's structure and ground state.", "The crystal's relaxation moved far from the starting structure.", "The magnetic order is undecided, since the lowest states are too close to rank with confidence."]}, "run_times": {"this_property": ["HSE06 single point (50 atoms, 12 k-points, spin-polarised): 6.4 min on 16 vCPUs (Intel Xeon).", "HSE06 DFPT permittivity and Born charges with their ground state (50 atoms, 12 k-points, further k-points of its own for the field's response, spin-polarised): 74 min on 32 vCPUs (Intel Xeon).", "Together these used 41 vCPU-hours."]}}